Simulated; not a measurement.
{"formula": "Fe7(PO4)6", "space_group": "P-1", "property": "refractive index and optical absorption", "method": {"name": "r²SCAN+U by independent particles, moved to HSE06's gap, without excitons, local fields, phonons or spin–orbit coupling", "program": "dft", "known_error": "We have no test on magnets, and in our tests on 54 other crystals with direct gaps over 1.2 eV, it missed the refractive index measured below the gap by 3% on average."}, "notes": ["Those differ slightly, which adds to the error of any difference between the runs, and can by itself fail a check.", "In a magnet one shift for all transitions is crude, and those within an ion's own shell, which colour many such crystals, are missing.", "The onsets share the error of HSE06's gap. In our tests on 44 magnetic insulators of 3d metals, HSE06 missed the measured gap, mostly an edge of absorption, by 0.7 eV on average, and was usually too wide.", "The remaining notes are on the crystal's structure and ground state.", "In our tests on oxides, the gap in r²SCAN with a U missed measured ones by 0.5 eV on average, and was about as often too wide as too narrow.", "r²SCAN+U can choose the wrong magnetic order, or give one to a crystal that really has none."], "caution": "Some of these results are doubtful; see the notes after them.", "structure": {"cell": {"a": 6.39, "b": 7.972, "c": 9.355, "alpha": 105.17, "beta": 108.33, "gamma": 101.52}, "sites": [["Fe", "1a", 0, 0, 0], ["Fe", "2i", 0.0446, 0.7228, 0.5294], ["Fe", "2i", 0.2817, 0.8108, 0.289], ["Fe", "2i", 0.3834, 0.4527, 0.1142], ["P", "2i", 0.0931, 0.5949, 0.8335], ["P", "2i", 0.2289, 0.1515, 0.7679], ["P", "2i", 0.3992, 0.2314, 0.3699], ["O", "2i", 0.0203, 0.1901, 0.6572], ["O", "2i", 0.0661, 0.5508, 0.6552], ["O", "2i", 0.1152, 0.7892, 0.9177], ["O", "2i", 0.1219, 0.5331, 0.1618], ["O", "2i", 0.2107, 0.9523, 0.7048], ["O", "2i", 0.2256, 0.2018, 0.9394], ["O", "2i", 0.2505, 0.2803, 0.4628], ["O", "2i", 0.2766, 0.0383, 0.2406], ["O", "2i", 0.3092, 0.5412, 0.9163], ["O", "2i", 0.3668, 0.7617, 0.5073], ["O", "2i", 0.4479, 0.365, 0.2852], ["O", "2i", 0.4559, 0.2699, 0.773]], "relaxed_in": "r²SCAN+U (U = 2.5 eV on Fe)", "starting_structure": "a calculated one from the Materials Project"}, "values": {"refractive_index_at_long_wavelengths": 1.89, "electronic_permittivity": 3.58, "refractive_index_at_589_nm": 1.9, "refractive_index_at_589_nm_by_polarisation": {"at 45° from b": 1.86, "at 30° from a": 1.91, "at 46° from b": 1.93}, "birefringence_at_long_wavelengths": 0.075, "birefringence_at_589_nm": 0.062, "abbe_number": null, "onset_of_direct_absorption_at_1_per_μm_eV": 1.56, "onset_above_band_gap_eV": 0.07, "onset_of_direct_absorption_at_10_per_μm_eV": 3.45, "direct_absorption_at_589_nm_per_μm": 0, "efficiency_of_an_ideal_solar_cell_0.5_μm_thick_by_direct_absorption_percent": 18.4}, "ground_state": {"method": "r²SCAN+U", "program": "dft", "energy_above_hull_meV_per_atom": 0, "magnetic_order": "antiferromagnetic"}, "notes_on_the_results": {"notes": ["Every transition is moved up by 0.49 eV, which makes the least direct gap 1.49 eV, as in HSE06. That is also its band gap.", "The transition across r²SCAN+U's least direct gap is forbidden or nearly so: its Kane energy 2|p|²/m is under 0.01 eV. No transition at that point up to 3.0 eV higher has a mean Kane energy of 1 eV.", "Some polarisation reaches 1 per μm at 1.49 eV, but from 2.01 to 2.35 eV none does, and only at 2.77 eV do they all. The first polarisation lies at 43° from b and the last nearly perpendicular to the ab plane, 89° apart. In between, the strongest absorption falls back to 0.00 per μm, at 2.15 eV.", "Up to 8 eV, the mean ε₂, smoothed, has peaks of 0.62 at 1.7 eV, 1.7 at 3.8 eV, 1.9 at 4.5 eV and 1.4 at 5.9 eV.", "The mean index rises by 0.1391 from 656 to 486 nm, for an Abbe number of 6.5, which doesn't count, since the crystal absorbs at or near those wavelengths.", "Sunlight (AM1.5G) offers 29.6 mA/cm² above the band gap of 1.48 eV, of which a film 500 nm thick on a mirror, with no reflection at its front, absorbs 17.1. With only the radiative loss of a perfect absorber with that gap, a film's efficiency would be 18.4%.", "A weaker band lies below the main absorption, and the onset at 1 per μm may be either's."]}, "run_times": {"this_property": ["HSE06 single point with band energies (74 atoms, 8 k-points, bands at 2 k-points, spin-polarised): 2.6 min on 32 vCPUs (AMD EPYC).", "PBEsol+U single point, 2 runs (74 atoms, 4 k-points, spin-polarised): 14 to 17 s each on 16 vCPUs (AMD EPYC).", "PBEsol+U search for the lowest filling of the orbitals (74 atoms, 4 k-points, spin-polarised, light settings): 4.4 min on 16 vCPUs (AMD EPYC).", "HSE06 single point with band energies (74 atoms, 8 k-points, bands at 2 k-points, spin-polarised): 42 min on 32 vCPUs (AMD EPYC).", "r²SCAN+U single point with independent-particle optics (74 atoms, 48 k-points, 262 empty bands, spin-polarised): 57 min on 32 vCPUs (AMD EPYC).", "r²SCAN+U single point with independent-particle optics (74 atoms, 48 k-points, 1 k-point for the optics, 160 empty bands, spin-polarised): 12 min on 16 vCPUs (AMD EPYC).", "Together these used 59 vCPU-hours."]}}